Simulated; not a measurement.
{"formula": "BaMnO3", "space_group": "P6_3mc", "property": "the optical frequencies, with the atoms that move in each", "method": {"name": "lattice dynamics at Γ, starting from the crystal as relaxed in revPBE", "program": "our DFT code", "run_in": "revPBE", "as_run": ["Our DFT code calculated the vibrations at Γ by perturbation theory in revPBE, for the relaxed crystal, in its magnetic order and averaged over that order's domains."], "in_general": "The harmonic frequencies at the zone centre of the primitive cell are calculated in the ground state's own method and magnetic order, for a metal or an insulator. They leave out the longitudinal shift, anharmonicity and the rest of the zone, so they can't show that a crystal is stable. Against 15 or more crystals' measurements, r²SCAN's and HSE06's highest frequency was typically 2 or 3% off, more if soft. Our DFT code gives the force constants, or VASP the forces on displaced atoms, from which our own scripts take them. The scripts impose the crystal's symmetry and the acoustic sum rule, and find the modes."}, "notes": ["Our DFT code calculated the vibrations at Γ by perturbation theory in revPBE, for the relaxed crystal, in its magnetic order and averaged over that order's domains."], "structure": {"cell": {"a": 5.825, "c": 4.891}, "sites": [["Ba", "2b", "1/3", "2/3", 0], ["Mn", "2a", 0, 0, 0.1959], ["O", "6c", 0.1471, 0.8529, 0.4438]], "relaxed_in": "revPBE", "starting_structure": "a calculated one from the Materials Project"}, "values": {"lowest_optical_vibration_at_Γ_in_cm⁻¹": 49, "highest_vibration_at_Γ_without_the_longitudinal_shift_in_cm⁻¹": 634}, "notes_on_the_results": {"notes": ["Optical vibrations at Γ in cm⁻¹, each with the element that has the largest share of its kinetic energy: 49 (43% Ba), 72 (100% Ba), 87 (100% O), 98 (×2, 100% Ba), 107 (×2, 43% Ba), 226 (100% O), 227 (×2, 99% Mn), 310 (×2, 100% O), 339 (53% O), 362 (73% Mn), 369 (×2, 89% O), 370 (×2, 100% O), 386 (×2, 100% O), 497 (×2, 100% O), 523 (100% O), 564 (×2, 60% O), 600 (73% O), 634 (100% O). In a polar crystal these are the transverse frequencies.", "Each element's frequency in cm⁻¹, if one of its atoms moved in every primitive cell, all in step, with the other atoms held, as a root mean square over sites and directions: Ba 78, Mn 326 and O 407. The root mean square of all the frequencies at Γ, with the three acoustic ones as zero, is 349 cm⁻¹."]}, "run_times": {"this_calculation": ["Our DFT code, revPBE DFPT Γ-point phonons with their ground state (20 atoms, 48 k-points, spin-polarised): 5.2 min on 16 vCPUs (AMD EPYC)."]}}